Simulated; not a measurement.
{"material": "amorphous SiO₂/largely crystalline HfO₂ with an oxide layer of Bi, at 3.6×10¹⁴ cations/cm²", "family": "thinner and thicker dipole layers between amorphous silica and largely crystalline hafnia", "design": {"dopant": "Bi", "codopant": null, "share": 50, "cations": 4}, "added_cations_1e14_per_cm2": {"Bi": 3.63}, "method": "Learned potentials made this structure. NEP89 quenched the two films, and PET-MAD relaxed them, and then, with every mass set to 25 u, melted the middle of the stack at 5000 K, held it at 3200 K for 4.5 ps, cooled it to 1400 K in 9 ps and then to 100 K, and relaxed it. r²SCAN at 500 eV (PAW, Γ point, dipole correction) then relaxed it for up to 12 steps, towards 0.12 eV/Å. Atoms tagged 0 stayed where the potentials put them, and those tagged 2 moved as one body. The undoped stacks' and crystalline oxides' values were calculated beforehand in the DFT code, with the same PAW files. A threshold shift is the vacuum step of a blank, which is the same stack with a layer of HfO₂, less this stack's. The blank's layer has as many cations as this one. What HSE06 adds to the blank is taken from a blank with eight. No cell was tested for whether bonds still join the silica to the hafnia.", "check_against_measurements": "At this dose the method failed its check. With La, Al and Y, mean shifts from the blank were 0.165 V off, where predicting no shift gives 0.166, though the three came out in the measured order. From the stack with no layer, which wasn't the check's zero, they were 0.05 V off. The measured values were interpolated or scaled from other doses, and the other elements and quantities are unchecked at this one. No measured shift was compared for Bi.", "limits": "There is no silicon channel, gate metal or fixed charge, and the layer was put at the interface by hand. The potentials have no explicit long-range electrostatics. PET-MAD's energies favour large dipoles more than r²SCAN's do, so it probably exaggerates differences between layers. The slab's free faces can set its gap. The melt's height is fixed by an assumed volume for each oxide, which the added thickness mostly repeats.", "note": "This is one small glass. Its step scatters from glass to glass by 0.6 to 1.2 V, depending on the layer, so only the mean of many is a prediction. A state's shares are as the DFT code divides it among the atoms, and another division would give other shares.", "zero_of_the_shifts": "The blank only adds HfO₂ to HfO₂, which should shift nothing, yet its vacuum step lies 0.21 ± 0.05 V from that of the stack with no layer, for an unknown cause. So the zero of these shifts is unsure by about that much, and those from the blank were mostly more negative than the measured ones.", "threshold_shift_of_all_cells_V": {"mean": -0.483, "standard_error": 0.069, "cells": 128, "mean_from_the_stack_with_no_layer": -0.269}, "r2SCAN": {"vacuum_step_hafnia_less_silica_eV": -0.782, "slab_gap_eV": 3.529, "highest_filled_state_shares": {"Si": 0.01, "O": 0.89, "Hf": 0.03, "Bi": 0.08}, "lowest_empty_state_shares": {"Si": 0.02, "O": 0.46, "Hf": 0.09, "Bi": 0.43}, "threshold_shift_V": -0.4, "largest_force_left_eV_per_angstrom": 0.072, "dopants": {"Bi": {"effective_coordination_number": 3.43, "oxygen_bond_angstrom": 2.163, "share_of_its_oxygens_on_Si": 0.3, "share_of_its_oxygens_on_Hf": 0.6}}, "Si_O_Si_bridges": 45, "oxygens_on_one_Si": 6, "O_O_bonds": 0}, "structure_from_the_learned_potentials": {"cell_angstrom": [10.5, 10.5, 28.0], "elements": "Si Si O O O Si O Si Si O O Si O O Si O O O O O O Si O O Si Si Si Si O O O Si O O O O Si O Si O O O O O Si O O O Si O O Si O Si O O Si O O O Si O Si O O O O O Si O Si O O O O Hf O Hf O Hf O O Hf O Hf Hf O O Hf O O O Hf O Hf O Hf O O O Hf O Hf O Hf Hf O Hf O O O O O O O O O O O O Hf O O O O Hf Hf O O Hf O O O Hf Hf Hf O Hf O O Hf O O O O Bi Bi O O O O Bi Bi O", "tags": "0110110001000111101101101011110110011101111111001001001110100000110001002121111122221222211212122111112211122121112121212212121212222122211122111111111111", "positions_angstrom": [[5.265, 9.789, 6.182], [7.597, 5.739, 9.253], [1.34, 6.058, 13.49], [4.364, 3.748, 6.587], [8.618, 5.115, 10.343], [1.304, 4.597, 12.728], [2.082, 4.79, 7.237], [4.171, 7.804, 8.195], [0.012, 1.104, 6.909], [4.366, 9.866, 11.577], [4.382, 6.175, 7.915], [0.307, 8.926, 5.917], [2.952, 1.602, 7.392], [10.085, 10.155, 11.643], [8.831, 9.509, 10.853], [0.204, 0.77, 14.004], [7.569, 6.258, 12.912], [5.263, 8.869, 7.559], [9.5, 2.641, 10.547], [8.077, 0.362, 10.359], [6.665, 4.502, 8.708], [4.174, 8.257, 11.416], [1.782, 2.928, 9.143], [0.81, 10.486, 6.021], [0.625, 10.21, 12.863], [8.231, 9.89, 6.154], [1.932, 7.606, 13.616], [6.983, 7.255, 11.796], [2.811, 4.215, 12.363], [2.064, 0.239, 12.368], [0.596, 0.721, 8.407], [8.16, 1.84, 11.051], [9.436, 2.405, 15.52], [3.448, 6.298, 5.546], [4.139, 8.991, 5.256], [7.881, 8.646, 11.858], [3.305, 0.556, 11.399], [6.866, 2.68, 10.593], [2.056, 1.378, 8.725], [2.922, 7.775, 12.33], [9.308, 8.458, 9.711], [4.084, 1.947, 17.001], [6.835, 6.795, 10.221], [5.301, 3.866, 13.059], [9.919, 4.184, 10.256], [3.986, 1.923, 11.865], [1.498, 8.148, 5.126], [10.365, 4.466, 8.714], [0.33, 2.253, 14.725], [6.758, 9.815, 5.496], [2.825, 8.132, 7.337], [5.865, 3.422, 9.596], [8.307, 6.558, 8.007], [2.994, 7.885, 5.729], [4.017, 7.961, 9.813], [2.82, 0.563, 9.862], [4.208, 3.537, 11.955], [8.932, 0.849, 6.546], [0.695, 8.659, 13.34], [9.318, 9.075, 5.228], [3.603, 5.219, 6.807], [0.397, 2.699, 6.798], [4.455, 2.186, 7.193], [5.073, 0.924, 6.356], [4.671, 4.068, 10.482], [0.464, 4.74, 11.352], [5.297, 2.321, 8.592], [10.45, 8.149, 7.336], [1.056, 3.74, 7.907], [5.448, 7.609, 12.138], [9.045, 8.014, 8.165], [8.076, 9.159, 7.587], [2.085, 5.673, 22.814], [3.605, 9.881, 17.093], [9.081, 5.673, 22.811], [9.158, 8.496, 17.459], [5.508, 7.062, 19.068], [3.798, 5.947, 18.746], [8.739, 8.425, 15.39], [7.587, 0.922, 18.713], [9.074, 2.863, 22.87], [2.08, 0.422, 22.82], [0.332, 1.714, 22.448], [0.336, 0.461, 20.864], [8.879, 3.69, 17.085], [9.087, 9.552, 21.351], [9.086, 0.424, 22.822], [0.331, 3.187, 21.062], [3.833, 6.963, 22.446], [0.558, 3.471, 13.625], [9.136, 7.086, 18.957], [5.582, 8.113, 22.873], [7.294, 6.074, 18.783], [5.578, 0.422, 22.807], [2.034, 8.316, 17.131], [7.34, 0.455, 20.864], [2.084, 4.3, 21.343], [8.829, 5.071, 15.589], [2.026, 7.044, 18.78], [2.029, 1.793, 18.648], [5.581, 3.316, 17.71], [5.498, 9.779, 19.062], [9.078, 4.298, 21.344], [7.319, 5.709, 20.864], [0.314, 5.853, 18.682], [3.834, 0.617, 18.739], [9.416, 1.868, 18.505], [5.576, 4.302, 21.347], [2.085, 2.865, 22.871], [9.001, 4.586, 19.069], [2.083, 8.115, 22.872], [0.416, 9.751, 17.205], [2.155, 9.793, 19.226], [5.616, 1.796, 19.055], [7.337, 8.433, 21.061], [2.112, 4.539, 19.198], [5.578, 5.67, 22.825], [9.115, 9.84, 19.216], [3.821, 0.453, 20.859], [0.422, 4.318, 17.274], [5.583, 9.544, 21.343], [5.575, 2.863, 22.871], [0.255, 7.183, 17.004], [3.834, 8.429, 21.054], [7.788, 10.2, 17.134], [3.828, 1.713, 22.44], [2.19, 3.326, 17.382], [3.83, 3.177, 21.046], [5.491, 4.543, 19.288], [7.332, 6.962, 22.448], [0.336, 8.433, 21.051], [0.337, 5.71, 20.859], [7.325, 3.183, 21.052], [0.401, 0.501, 18.778], [0.336, 6.966, 22.442], [2.084, 9.551, 21.345], [3.837, 5.706, 20.862], [5.466, 8.505, 17.491], [7.006, 4.764, 17.284], [3.905, 7.314, 17.169], [7.328, 1.716, 22.442], [9.088, 8.113, 22.874], [7.296, 2.328, 17.239], [5.709, 9.544, 15.582], [7.255, 7.604, 17.369], [7.64, 10.348, 15.023], [7.103, 3.272, 13.922], [6.066, 1.653, 14.861], [8.05, 1.803, 12.663], [2.373, 7.973, 15.109], [3.849, 4.502, 17.237], [9.238, 6.624, 14.318], [4.194, 0.6, 15.257], [1.62, 2.306, 15.705]]}, "structure_after_r2SCAN": {"cell_angstrom": [10.5, 10.5, 28.0], "elements": "Si Si O O O Si O Si Si O O Si O O Si O O O O O O Si O O Si Si Si Si O O O Si O O O O Si O Si O O O O O Si O O O Si O O Si O Si O O Si O O O Si O Si O O O O O Si O Si O O O O Hf O Hf O Hf O O Hf O Hf Hf O O Hf O O O Hf O Hf O Hf O O O Hf O Hf O Hf Hf O Hf O O O O O O O O O O O O Hf O O O O Hf Hf O O Hf O O O Hf Hf Hf O Hf O O Hf O O O O Bi Bi O O O O Bi Bi O", "tags": "0110110001000111101101101011110110011101111111001001001110100000110001002121111122221222211212122111112211122121112121212212121212222122211122111111111111", "positions_angstrom": [[5.265, 9.789, 6.182], [7.597, 5.738, 9.243], [1.415, 5.953, 13.492], [4.364, 3.748, 6.587], [8.613, 5.115, 10.337], [1.327, 4.519, 12.684], [2.082, 4.79, 7.237], [4.171, 7.804, 8.195], [0.012, 1.104, 6.909], [4.396, 9.819, 11.562], [4.382, 6.175, 7.915], [0.307, 8.926, 5.917], [2.952, 1.602, 7.392], [10.103, 10.092, 11.569], [8.818, 9.475, 10.827], [0.209, 0.619, 13.916], [7.539, 6.188, 12.842], [5.263, 8.869, 7.559], [9.511, 2.625, 10.497], [8.083, 0.326, 10.304], [6.665, 4.502, 8.708], [4.184, 8.214, 11.395], [1.786, 2.926, 9.14], [0.81, 10.486, 6.021], [0.65, 10.082, 12.777], [8.231, 9.89, 6.154], [1.965, 7.52, 13.544], [6.971, 7.226, 11.767], [2.822, 4.144, 12.3], [2.085, 0.141, 12.306], [0.596, 0.721, 8.407], [8.188, 1.801, 11.003], [9.466, 2.261, 15.365], [3.448, 6.298, 5.546], [4.139, 8.991, 5.256], [7.864, 8.624, 11.842], [3.33, 0.503, 11.363], [6.891, 2.652, 10.575], [2.056, 1.378, 8.725], [2.914, 7.685, 12.232], [9.303, 8.412, 9.708], [4.133, 1.781, 16.798], [6.825, 6.803, 10.186], [5.29, 3.778, 13.097], [9.911, 4.179, 10.246], [4.006, 1.866, 11.838], [1.498, 8.148, 5.126], [10.365, 4.466, 8.714], [0.362, 2.112, 14.586], [6.758, 9.815, 5.496], [2.825, 8.132, 7.337], [5.887, 3.409, 9.596], [8.307, 6.558, 8.007], [2.994, 7.885, 5.729], [4.022, 7.952, 9.796], [2.841, 0.541, 9.828], [4.233, 3.476, 11.955], [8.932, 0.849, 6.546], [0.698, 8.523, 13.217], [9.318, 9.075, 5.228], [3.603, 5.219, 6.807], [0.397, 2.699, 6.798], [4.455, 2.186, 7.193], [5.073, 0.924, 6.356], [4.714, 4.045, 10.505], [0.459, 4.738, 11.336], [5.297, 2.321, 8.592], [10.45, 8.149, 7.336], [1.056, 3.74, 7.907], [5.441, 7.563, 12.129], [9.045, 8.014, 8.165], [8.076, 9.159, 7.587], [2.161, 5.483, 22.594], [3.72, 9.729, 16.899], [9.157, 5.483, 22.59], [9.232, 8.322, 17.251], [5.584, 6.901, 18.852], [3.875, 5.775, 18.534], [8.814, 8.258, 15.187], [7.633, 0.725, 18.503], [9.15, 2.674, 22.65], [2.156, 0.233, 22.6], [0.408, 1.525, 22.228], [0.412, 0.271, 20.644], [8.944, 3.523, 16.926], [9.163, 9.362, 21.13], [9.162, 0.234, 22.602], [0.407, 2.997, 20.842], [3.909, 6.773, 22.226], [0.573, 3.344, 13.502], [9.205, 6.907, 18.741], [5.658, 7.923, 22.653], [7.36, 5.9, 18.568], [5.654, 0.232, 22.586], [2.103, 8.209, 17.047], [7.416, 0.266, 20.644], [2.16, 4.11, 21.123], [8.922, 4.925, 15.429], [2.101, 6.87, 18.633], [2.098, 1.615, 18.445], [5.644, 3.14, 17.502], [5.609, 9.62, 18.832], [9.154, 4.108, 21.124], [7.395, 5.519, 20.644], [0.394, 5.688, 18.476], [3.914, 0.461, 18.534], [9.474, 1.689, 18.31], [5.652, 4.113, 21.127], [2.161, 2.675, 22.651], [9.071, 4.412, 18.872], [2.159, 7.925, 22.652], [0.466, 9.618, 16.996], [2.225, 9.59, 18.973], [5.663, 1.636, 18.86], [7.413, 8.243, 20.841], [2.196, 4.358, 18.984], [5.654, 5.481, 22.605], [9.182, 9.658, 18.997], [3.897, 0.264, 20.639], [0.495, 4.139, 17.092], [5.659, 9.354, 21.123], [5.651, 2.673, 22.651], [0.36, 7.042, 16.831], [3.91, 8.24, 20.833], [7.842, 10.021, 16.909], [3.904, 1.524, 22.22], [2.268, 3.162, 17.191], [3.906, 2.987, 20.825], [5.57, 4.376, 19.07], [7.408, 6.772, 22.228], [0.412, 8.243, 20.831], [0.413, 5.52, 20.639], [7.401, 2.993, 20.832], [0.453, 0.351, 18.569], [0.412, 6.777, 22.222], [2.16, 9.361, 21.125], [3.913, 5.516, 20.642], [5.549, 8.324, 17.274], [7.068, 4.585, 17.066], [3.956, 7.16, 16.99], [7.404, 1.527, 22.222], [9.164, 7.923, 22.654], [7.362, 2.148, 17.063], [5.767, 9.35, 15.346], [7.331, 7.416, 17.149], [7.686, 10.169, 14.799], [7.125, 3.15, 13.888], [6.112, 1.469, 14.713], [8.105, 1.73, 12.608], [2.45, 7.98, 14.985], [3.92, 4.338, 17.024], [9.284, 6.462, 14.134], [4.238, 0.403, 15.062], [1.677, 2.137, 15.526]]}, "run_times": ["melt and quench of 2 cells with the learned potential PET-MAD, 64 runs (154 atoms): 1,754 to 5,091 s each on 4 vCPUs (AMD EPYC, Intel Xeon).", "r²SCAN relaxation, 128 runs (154 atoms): 95 to 1,143 s each on 16 vCPUs (AMD EPYC, Intel Xeon).", "HSE06 single point, 4 runs (154 atoms): 344 to 1,081 s each on 16 vCPUs (AMD EPYC, Intel Xeon)."]}